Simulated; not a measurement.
{"formula": "CsRbPdBr4", "space_group": "Pmmm", "property": "relaxed structure and formation energy", "method": {"name": "r²SCAN+rVV10", "program": "dft"}, "notes": ["A learned potential took the relaxation's first steps, and DFT finished it. No distortion of lower symmetry was looked for, except any that an order of spins or orbitals brings, so the crystal may be unstable against one.", "The hull is built from a list of measured and predicted phases of these elements, in the same method. Most of those were relaxed by a learned potential and then loosely by DFT, which in a few left the potential's cell as it was.", "In our tests the cohesive energies of 22 transition metals missed by 0.4 eV per atom on average, and a compound carries its elements' errors in proportion.", "The formation energy is relative to bcc Cs, bcc Rb, fcc Pd (ferromagnetic in r²SCAN+rVV10, unlike the real metal; the moments lower that metal by about 10 meV per Pd atom) and solid Br₂.", "Our list of phases has no other structure of this formula, so none was compared.", "In our tests on compounds of Rh, Ir, Pd, Pt or Au with oxygen or a halogen, the gap in r²SCAN+rVV10 was typically 30 to 50% narrower than HSE06's, which may itself be too wide."], "structure": {"cell": {"a": 4.602, "b": 7.464, "c": 7.821}, "sites": [["Cs", "1a", 0, 0, 0], ["Rb", "1g", 0, 0.5, 0.5], ["Pd", "1d", 0.5, 0, 0.5], ["Br", "4v", 0.5, 0.2345, 0.2791]], "relaxed_in": "r²SCAN+rVV10", "before_relaxation": {"source": "a calculated one from the Open Quantum Materials Database", "space_group": "Pmmm", "cell": {"a": 4.704, "b": 7.583, "c": 7.892}, "sites": [["Cs", "1a", 0, 0, 0], ["Rb", "1g", 0, 0.5, 0.5], ["Pd", "1d", 0.5, 0, 0.5], ["Br", "4v", 0.5, 0.2324, 0.2793]]}}, "values": {"formation_energy_eV_per_atom": -1.348, "energy_above_hull_meV_per_atom": 16, "cohesive_energy_eV_per_atom": 3.06, "band_gap_eV": 1.55, "gap_is_direct": true, "least_direct_gap_eV": 1.55, "density_g_per_cm3": 3.98, "volume_Å3_per_atom": 38.38, "magnetic_order": "none", "dimensions_of_bonding": 3, "is_polar": false, "nearest_neighbours_Å": {"Pd–Br": 2.46, "Rb–Br": 3.49, "Cs–Br": 3.62}, "neighbours": {"Cs": "8 Br at 3.62 Å [distorted CsBr₈ cube]", "Rb": "8 Br at 3.49 Å [distorted RbBr₈ cube]", "Pd": "4 Br at 2.46 Å [PdBr₄ square]", "Br": "1 Pd at 2.46 Å, 2 Rb at 3.49 Å and 2 Cs at 3.62 Å"}, "lowest_mixture_of_other_formulas": [{"formula": "CsPdBr3", "space_group": "Pm-3m", "share_of_atoms": 0.714, "formation_energy_eV_per_atom": -1.116, "structure_is_from": "the Materials Project"}, {"formula": "RbBr", "space_group": "Pm-3m", "share_of_atoms": 0.286, "formation_energy_eV_per_atom": -1.985, "structure_is_from": "the Materials Project"}], "energy_above_that_mixture_meV_per_atom": 16}, "notes_on_the_results": {"notes": ["The RbBr in the mixture lies 3 meV per atom below its usual form, which is in space group Fm-3m (COD 9009737).", "The relaxed crystal is itself among the listed phases, one from OQMD.", "No moments survive from a start with parallel spins.", "The band gap is direct, at the zone-boundary point k = (0, 0.5, 0.5). Here k is in the reciprocal axes of the conventional cell."], "on_the_method": {"known_error": "On compounds with a large volume per atom in our tests, it missed measured formation enthalpies by 0.06 eV per atom and volumes by 1.7% on average. Its competing phases and elements may have used any of our builds. Put on one zero, their energies agreed within 0.13 meV per atom in nine of ten, but about one magnetic run in fifty ended in another state."}}, "run_times": {"relaxation_and_ground_state": ["The learned potential PET-MAD, first guess at the structure, which DFT may not use (7 atoms): 16 s on 4 vCPUs (AMD EPYC).", "r²SCAN+rVV10 single point (7 atoms, 45 k-points, spin-polarised): 14 s on 4 vCPUs (Intel Xeon).", "r²SCAN+rVV10 relaxation (7 atoms, 45 k-points, 6 steps): 29 s on 4 vCPUs (Intel Xeon).", "r²SCAN+rVV10 relaxation (7 atoms, 144 k-points, 2 steps): 8 s on 16 vCPUs (AMD EPYC).", "r²SCAN+rVV10 single point with band energies, 2 runs (7 atoms, 45 k-points): 9 s (bands at 4 k-points) and 25 s (bands at 50 k-points) on 4 vCPUs (Intel Xeon).", "Together these used 8.3 vCPU-minutes."]}}